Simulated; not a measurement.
{"formula": "InSb", "space_group": "F-43m", "property": "vacancy", "of": {"defect": "In vacancy", "charge": 0}, "method": {"name": "r²SCAN+rVV10 supercell, relaxed in a fixed cell", "program": "dft", "known_error": "In 25 pure metals the vacancy's energy was 0.3 eV from the measured one on average and up to 1.1 eV off, and five vacancies other than O's in compounds with a gap were 0.2 to 1.1 eV too low; no alloy or metallic compound was checked, and of magnetic compounds only two oxides, whose O vacancies were 0.3 and 0.9 eV too high."}, "notes": ["It is in a supercell of 64 atoms that repeats every 13.0 Å.", "In the compound the chemical potential of In is at most its element's, and wherever it is lower, the vacancy costs less by as much.", "The search can miss a lower form, in which a neighbouring anion moves into the empty site. Our studies of charges, which also began from that form, put 8 of 47 such vacancies 0.3 to 1.2 eV lower when neutral.", "This functional tends to spread holes that may really be localised, with a distortion and a deep level, and no starting structure was made to localise a single one.", "Only the neutral defect was calculated, though in a crystal with a gap a charged one may cost less.", "The values leave out spin–orbit coupling.", "The remaining notes are on the crystal's structure and ground state.", "With spin–orbit coupling a gap in r²SCAN+rVV10 is usually too narrow, so it needn't be nearer the real one than the gap without."], "caution": "Some of these results are doubtful; see the notes after them.", "values": {"formation_energy_with_its_atom_put_in_its_element_eV": 2.38, "the_same_with_no_atom_moved_eV": 3.08, "element_as": "fcc In (space group Fm-3m)", "change_of_net_moment_muB": null}, "structure": {"cell": {"a": 6.521}, "sites": [["In", "4a", 0, 0, 0], ["Sb", "4c", 0.25, 0.25, 0.25]], "relaxed_in": "r²SCAN+rVV10", "starting_structure": "a measured one from the Crystallography Open Database"}, "ground_state": {"method": "r²SCAN+rVV10", "program": "dft", "energy_above_hull_meV_per_atom": 0, "magnetic_order": "none"}, "notes_on_the_results": {"notes": ["The energy with no atom moved is rough, since it adds the gain by relaxing as found on the relaxation's coarser k-points.", "Relaxing moves the nearest atoms: 4 Sb by 0.43 Å inwards.", "It has no moment in this cell, where both spins share an odd number of electrons equally, though a lone vacancy would have at least one unpaired. The crystal's gap in r²SCAN+rVV10 is 0.11 eV, and the vacancy leaves 2.9 holes in the valence band or near it. Electrons or holes crowd the band of so small a cell, and an estimate of that, 0.29 eV, has been taken off the energy. Even so, the vacancy's energy can lie 0.5 eV from a lone one's.", "The final run's finer k-points raised the vacancy's energy by 0.10 eV, which is included. A learned potential (PET-OMat) gave DFT its first guess, and found no other low minimum by pushing the atoms around this vacancy. From the undistorted crystal, DFT reached the same energy. A further starting structure for DFT had a new bond between two of the vacancy's anions. That gave no clearly lower form.", "The remaining notes are on the crystal's structure and ground state.", "In r²SCAN+rVV10, a gap as narrow as this crystal's is often half the real one, or less."]}, "run_times": {"this_property": ["The learned potential PET-OMat, relaxations of a supercell with a vacancy (63 atoms, 1 defect position): 30 s on 16 vCPUs (AMD EPYC).", "r²SCAN+rVV10 relaxation in a fixed cell, 7 runs (4 k-points): from 24 s (64 atoms, 4 steps) to 61 s (63 atoms, 7 steps) on 16 vCPUs (AMD EPYC), summing to 5.2 min.", "r²SCAN+rVV10 single point, 9 runs (63 atoms, spin-polarised): from 35 s (4 k-points) to 1.9 min (3×3×3 k-mesh) on 16 vCPUs (AMD EPYC), summing to 8.2 min.", "r²SCAN+rVV10 single point, 2 runs (2 atoms): 6 s (128 k-points) and 6 s (864 k-points) on 4 vCPUs (AMD EPYC).", "Together these used 3.7 vCPU-hours.", "Its runs, timed or not, include those on the perfect crystal, but not any shared ones behind its element's energy."]}}